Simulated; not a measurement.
{"formula": "C28H18N4O2", "space_group": "P-1", "property": "relaxed structure and formation energy", "method": {"name": "r²SCAN+rVV10", "program": "dft", "known_error": "On molecular and organic crystals with hydrogen in our tests, none with a Hubbard U, it put 14 formation energies 0.1 eV per atom below their measured enthalpies, and made volumes 5% too small, on average. Its competing phases and elements may have used any of our builds. Put on one zero, their energies agreed within 0.13 meV per atom in nine of ten, but about one magnetic run in fifty ended in another state."}, "notes": ["The hull is built from a list of measured and predicted phases of these elements, in the same method. Most of those were relaxed by a learned potential and then loosely by DFT, which in a few left the potential's cell as it was.", "The formation energy leaves out zero-point energy, which matters with so much hydrogen.", "The cohesive energy is relative to free atoms, and not to free molecules.", "An organic compound can lie far above the hull and still keep, since its bonds change only over high barriers.", "The groups are judged by their atoms' distances, and leave out bonds to metals.", "A label such as C1 counts that element's sites, in the structure's order.", "The formation energy is relative to graphite, H₂ molecules, O₂ molecules and N₂ molecules.", "Our list of phases has no other structure of this formula, so none was compared."], "caution": "Some of these results are doubtful; see the notes after them.", "structure": {"cell": {"a": 6.43, "b": 9.86, "c": 9.654, "alpha": 111.17, "beta": 97.14, "gamma": 106.05}, "sites": [["C", "2i", 0.0301, 0.1584, 0.0618], ["C", "2i", 0.0429, 0.3178, 0.1102], ["C", "2i", 0.1233, 0.9426, 0.8936], ["C", "2i", 0.1494, 0.0992, 0.9579], ["C", "2i", 0.149, 0.7407, 0.6544], ["C", "2i", 0.1979, 0.5895, 0.1708], ["C", "2i", 0.2248, 0.4435, 0.1373], ["C", "2i", 0.2456, 0.8859, 0.78], ["C", "2i", 0.2278, 0.177, 0.5636], ["C", "2i", 0.265, 0.687, 0.5484], ["C", "2i", 0.444, 0.4404, 0.1372], ["C", "2i", 0.4215, 0.0734, 0.3174], ["C", "2i", 0.4616, 0.9774, 0.7903], ["C", "2i", 0.4814, 0.7795, 0.5617], ["H", "2i", -0.0243, 0.6723, 0.6356], ["H", "2i", 0.1099, 0.6583, 0.8754], ["H", "2i", 0.0892, 0.1249, 0.4614], ["H", "2i", 0.1875, 0.5761, 0.4508], ["H", "2i", 0.1776, 0.2466, 0.6606], ["H", "2i", 0.2548, 0.176, 0.9179], ["H", "2i", 0.2733, 0.0862, 0.5854], ["H", "2i", 0.2569, -0.0031, 0.3055], ["H", "2i", 0.4578, 0.9093, 0.1151], ["O", "2i", 0.4174, 0.2817, 0.5477], ["N", "2i", 0.1692, 0.7062, 0.1979], ["N", "2i", 0.376, 0.5596, 0.8625]], "relaxed_in": "r²SCAN+rVV10", "before_relaxation": {"source": "a measured one from the Crystallography Open Database", "space_group": "P-1", "cell": {"a": 6.517, "b": 9.847, "c": 10.348, "alpha": 113.31, "beta": 96, "gamma": 104.22}, "sites": [["C", "2i", 0.0188, 0.1583, 0.0597], ["C", "2i", 0.0263, 0.3212, 0.1112], ["C", "2i", 0.1169, 0.9402, 0.8937], ["C", "2i", 0.1311, 0.0969, 0.955], ["C", "2i", 0.1451, 0.7426, 0.6571], ["C", "2i", 0.1724, 0.5947, 0.178], ["C", "2i", 0.1987, 0.4438, 0.1387], ["C", "2i", 0.2385, 0.8824, 0.7814], ["C", "2i", 0.2526, 0.1761, 0.5569], ["C", "2i", 0.258, 0.6918, 0.5521], ["C", "2i", 0.4147, 0.4363, 0.1325], ["C", "2i", 0.4367, 0.0796, 0.3118], ["C", "2i", 0.4489, 0.9692, 0.7937], ["C", "2i", 0.4672, 0.7804, 0.5662], ["H", "2i", 0.0036, 0.6825, 0.645], ["H", "2i", 0.103, 0.6579, 0.8733], ["H", "2i", 0.1358, 0.1391, 0.4745], ["H", "2i", 0.1933, 0.5972, 0.4709], ["H", "2i", 0.2078, 0.2301, 0.6433], ["H", "2i", 0.2189, 0.1632, 0.9249], ["H", "2i", 0.2901, 0.0894, 0.5612], ["H", "2i", 0.2962, 0.0188, 0.3011], ["H", "2i", 0.4852, 0.937, 0.1244], ["O", "2i", 0.4357, 0.279, 0.5446], ["N", "2i", 0.1434, 0.7116, 0.2072], ["N", "2i", 0.4143, 0.5682, 0.8731]]}}, "values": {"formation_energy_eV_per_atom": 0.057, "energy_above_hull_meV_per_atom": 307, "cohesive_energy_eV_per_atom": 5.38, "band_gap_eV": 1.37, "gap_is_direct": false, "least_direct_gap_eV": 1.48, "density_g_per_cm3": 1.38, "volume_Å3_per_atom": 10.21, "magnetic_order": "none", "covalent_groups_of_non_metals_per_formula_unit": {"C28H18N4O2": 1}, "dimensions_of_bonding": 0, "is_polar": false, "nearest_neighbours_Å": {"C–H": 1.08, "C–N": 1.16, "C–O": 1.35, "C–C": 1.36}, "neighbours": {"C1, C3, C7 and C8": "3 C at 1.36 to 1.47 Å", "C2, C4, C5, C10, C12 and C13": "1 H at 1.08 to 1.09 Å and 2 C at 1.36 to 1.44 Å (C–C–C 120 to 128°)", "C6 and C11": "1 N at 1.16 Å and 1 C at 1.42 Å (N–C–C 178 to 179°)", "C9": "3 H at 1.09 Å and 1 O at 1.43 Å", "C14": "1 O at 1.35 Å and 2 C at 1.40 Å", "H1, H2, H3, H4, H5, H6, H7, H8 and H9": "1 C at 1.08 to 1.09 Å", "O": "2 C at 1.35 and 1.43 Å (117° apart)", "N1 and N2": "1 C at 1.16 Å"}, "lowest_mixture_of_other_formulas": [{"formula": "C", "share_of_atoms": 0.529}, {"formula": "NH3·H2O", "space_group": "Pbca", "share_of_atoms": 0.269, "formation_energy_eV_per_atom": -0.675}, {"formula": "NH3", "space_group": "P2_13", "share_of_atoms": 0.154, "formation_energy_eV_per_atom": -0.365, "structure_is_from": "the Materials Project"}, {"formula": "CH4", "space_group": "I-43m", "share_of_atoms": 0.048, "formation_energy_eV_per_atom": -0.258, "structure_is_from": "the Materials Project"}], "energy_above_that_mixture_meV_per_atom": 307}, "measured": ["Measured at an unlisted temperature: a = 6.517 Å, b = 9.847 Å, c = 10.348 Å, α = 113.31°, β = 96.00° and γ = 104.22° (Zhang et al., Chemical science, 2017; COD 1544005). The relaxed volume is 7.8% smaller. In the measured cell, the relaxed fractional coordinates put every atom but H within 0.25 Å of its measured place, and every H within 0.32 Å. A measured place of H is often rough, above all where it was found with X-rays, which hardly see H and put it too near the atom that it is bonded to. One C atom's nearest N in the measured crystal lies at 1.13 Å, and in the relaxed one those two lie 1.16 Å apart. Either the calculation or the measurement may be at fault, since published coordinates are often much less sure than the cell.", "Measured: volume 11.07 Å³/atom (diffraction)."], "notes_on_the_results": {"notes": ["DFT reaches this structure both by itself and after a learned potential has taken the relaxation's first steps. No distortion of lower symmetry was looked for, except any that an order of spins or orbitals brings, so the crystal may be unstable against one.", "Its volume ends 8% smaller and its cell's c ends 7% shorter than in the measured structure from which it began. The calculation leaves out thermal and zero-point expansion.", "The strongest bonds, judged by their lengths, form separate C₂₈H₁₈O₂N₄ groups, and the shortest contact between those is H–H at 2.16 Å. Between atoms other than H it is C–N at 3.01 Å.", "The relaxed crystal is itself among the listed phases, and the Materials Project or the COD lists a sample in its space group.", "No moments survive from a start with parallel spins.", "The band gap is indirect, from the zone-boundary point k = (0, 0.5, 0) to the zone-boundary point k = (0.5, −0.5, 0.5). The least direct gap lies at a point near k = (−0.26, 0.41, 0.36). Here k is in the reciprocal axes of the conventional cell.", "In our tests on crystals of molecules, so narrow a gap in r²SCAN+rVV10 was typically 25 to 40% narrower than HSE06's, which may itself be too narrow."]}, "run_times": {"relaxation_and_ground_state": ["The learned potential PET-MAD, first guess at the structure, which DFT may not use (52 atoms): 31 s on 4 vCPUs (Intel Xeon).", "r²SCAN+rVV10 single point, 2 runs (52 atoms, 24 k-points, spin-polarised): 9 to 15 s each on 16 vCPUs (AMD EPYC).", "r²SCAN+rVV10 relaxation, 5 runs (52 atoms): from 8 s (24 k-points, 2 steps) to 37 s (24 k-points, 15 steps) on 16 vCPUs (AMD EPYC), summing to 1.8 min.", "r²SCAN+rVV10 single point with band energies, 4 runs (52 atoms, 24 k-points): from 9 s (bands at 15 k-points) to 24 s (bands at 93 k-points) on 16 vCPUs (AMD EPYC), summing to 57 s.", "Together these used 52 vCPU-minutes."]}}